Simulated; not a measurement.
{"material": "amorphous Hf₅₁La₃₇Zr₁₂ oxynitride with 46% N", "family": "amorphous high-κ oxides", "design": {"base": "Hf", "second": "Zr", "second_percent": 12, "third": "La", "third_percent": 37, "fourth": null, "fourth_percent": 0, "nitrogen": 46}, "nominal_atomic_percent": {"Hf": 20.6, "La": 14.95, "N": 27.42, "O": 32.19, "Zr": 4.85}, "method": "The learned potential PET-MAD-S 1.6 cooled 6 melts of about 100 atoms (starting temperature 4300 to 4500 K) at 94 to 99 K/ps, with its pressure corrected to DFT's, to 45% of their starting temperature, and then to 300 K in a few ps. r²SCAN+rVV10 then relaxed each glass's atoms and volume at 0 K. Springs kept the hot anions from pairing. So fast a quench leaves more disorder than a real glass has, and the composition may really crystallise or unmix. VASP then calculated the cells in r²SCAN+rVV10 at one k-point, without spin. A cell counts as relaxed if no force is over 0.15 eV/Å. A learned potential proposes how the ions follow a strain or a field, and directions in which it slides are pinned. That can leave one cell's modulus a fifth too high. The moduli are Voigt's averages, an upper bound. Neighbours are counted within 1.32 times the cation's usual distance to its three nearest anions, and their means are over the cations. The mean bond length averages each kind of bond's median. The formation energy is from the elements' crystals and molecules, whose runs had their own cutoff and k-meshes, with no correction. The electrons' responses are plain r²SCAN's. The spectrum is of independent electrons on a finer mesh, with the empty bands raised by HSE06's shift. Tauc's line is fitted where α is 30,000 to 200,000 per cm, and no gap is given where it ends well below the cells' lowest transitions. The index is at 633 nm, from ε∞ in a finite field, with that spectrum's dispersion.", "check_against_measurements": {"summary": "Against measurements on dense films and bulk glasses of oxides and oxynitrides, this method's mean error, and its root-mean-square error in a change, were: density 1% low and 5% (45 cases); Young's modulus 18% low and 21% (29 cases); index 1% high and 3% (34 cases); dielectric constant κ 3% low and 37% (76 cases); Tauc gap 13% low and 23% (31 cases, and 1 with no value). Over amorphous materials of all sorts, they were 1% high and 2% for 50 bond lengths, and 1% high and 13% for 53 coordination numbers. No formation energy or thermal conductivity was compared.", "properties": {"density": {"bar": "met", "least_change_taken_as_resolved": "12%"}, "Young's modulus": {"bar": "missed, with an error in a change of 21% (23% among films), against a bar of 11% and 64% for predicting no change", "least_change_taken_as_resolved": "26%"}, "refractive index": {"bar": "missed, with an error in a change of 4.1% among films, against a bar of 3.5% and 19% for predicting no change", "least_change_taken_as_resolved": "7%"}, "dielectric constant κ": {"bar": "missed, with an error in a change of 37% (45% among films), against a bar of 15% and 90% for predicting no change", "least_change_taken_as_resolved": "57%"}, "Tauc gap": {"bar": "missed, with an error in a change of 23%, against a bar of 9% and 39% for predicting no change", "least_change_taken_as_resolved": "26%"}, "mean bond length": {"bar": "missed, with an error in a change of 2.7% among films, against a bar of 2% and 22% for predicting no change", "least_change_taken_as_resolved": "4%"}, "mean coordination number": {"bar": "missed, with an error in a change of 13% (15% among films), against a bar of 10% and 69% for predicting no change", "least_change_taken_as_resolved": "17%"}}}, "known_limit": "In the comparison with measurements, five of nine films with much La or Zr had a calculated κ of 1.6 to 1.8 times the measured one, though two of LaLuO₃ had a third too little. So a rise in κ that comes from adding either may not be real.", "density_g_per_cm3": {"mean": 7.88, "standard_error": 0.055, "cells": 6}, "youngs_modulus_gpa": {"mean": 115.579, "standard_error": 5.649, "cells": 6}, "refractive_index": {"mean": 2.419, "standard_error": 0.016, "cells": 4}, "static_dielectric_constant": {"mean": 24.541, "standard_error": 0.998, "cells": 4}, "tauc_gap_ev": {"mean": 3.122, "standard_error": 0.071, "cells": 4}, "mean_coordination": {"mean": 5.86, "standard_error": 0.037, "cells": 6}, "mean_bond_length_angstrom": {"mean": 2.289, "standard_error": 0.007, "cells": 6}, "formation_energy_ev_per_atom": {"mean": -2.747, "standard_error": 0.011, "cells": 6}, "reuss_lower_bound_on_youngs_modulus_gpa": 104.204, "neighbours": {"Hf": {"N": {"number": 3.033, "median_distance_angstrom": 2.122}, "O": {"number": 2.455, "median_distance_angstrom": 2.115}}, "La": {"N": {"number": 2.444, "median_distance_angstrom": 2.55}, "O": {"number": 4.022, "median_distance_angstrom": 2.508}}, "N": {"Hf": {"number": 2.274, "median_distance_angstrom": 2.122}, "La": {"number": 1.341, "median_distance_angstrom": 2.55}, "Zr": {"number": 0.524, "median_distance_angstrom": 2.141}}, "O": {"Hf": {"number": 1.565, "median_distance_angstrom": 2.115}, "La": {"number": 1.876, "median_distance_angstrom": 2.508}, "Zr": {"number": 0.389, "median_distance_angstrom": 2.163}}, "Zr": {"N": {"number": 2.966, "median_distance_angstrom": 2.141}, "O": {"number": 2.586, "median_distance_angstrom": 2.163}}}, "spectrum": {"note": "Near and below the gap it includes the defect states that so fast a quench leaves.", "photon_energy_ev": [2.1, 2.6, 3.1, 3.6, 4.1, 4.6, 5.1, 5.6, 6.1], "epsilon_2": [0.0, 0.0, 0.024, 0.547, 1.751, 3.159, 4.334, 5.141, 5.389]}, "notes_on_the_results": {"remarks": ["HSE06's highest filled and lowest empty levels at Γ, which may be a defect's, lie 3.22, 2.98, 3.24, 3.26 eV apart in the cells. It puts the six levels on each side of the gap 0.78 eV further apart, on average, than r²SCAN does.", "Tauc's line is fitted to the cells' mean r²SCAN spectrum of independent electrons, raised by that much, where α is 30,000 to 200,000 cm⁻¹. α first reaches 10,000 cm⁻¹ at 3.35 eV and 100,000 cm⁻¹ at 4.00 eV.", "The cells' own indices are 2.414, 2.397, 2.464, 2.401, and those cells' mean density is 7.842 g/cm³."]}, "run_times": ["melt and quench on the learned potential PET-MAD-S 1.6 (with VASP's single points, to correct its pressure), 6 runs (99 to 104 atoms): 5,124 to 7,078 s each on 4 vCPUs (Intel Xeon).", "r²SCAN+rVV10 relaxation in VASP, 6 runs (99 to 104 atoms): 610 to 1,912 s each on 16 vCPUs (AMD EPYC, Intel Xeon).", "r²SCAN response to a field in VASP, 4 runs (99 to 104 atoms): 1,983 to 2,763 s each on 16 vCPUs (AMD EPYC, Intel Xeon).", "r²SCAN+rVV10 force constants in VASP, 4 runs (99 to 104 atoms): 779 to 1,588 s each on 16 vCPUs (AMD EPYC).", "r²SCAN+rVV10 elastic constants in VASP, 6 runs (99 to 104 atoms): 1,811 to 3,402 s each on 16 vCPUs (AMD EPYC, Intel Xeon).", "HSE06 levels in VASP, 4 runs (99 to 104 atoms): 363 to 611 s each on 16 vCPUs (AMD EPYC, Intel Xeon).", "r²SCAN optical spectrum in VASP, 4 runs (99 to 104 atoms): 866 to 1,705 s each on 16 vCPUs (AMD EPYC)."]}